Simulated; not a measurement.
{"formula": "Na4Fe3AlO8", "space_group": "P1", "property": "band gap", "method": {"name": "HSE06, without phonons or spin–orbit coupling", "program": "dft", "known_error": "In our tests on 44 magnetic insulators of 3d metals, HSE06 missed the measured gap, mostly an edge of absorption, by 0.7 eV on average, and was usually too wide."}, "notes": ["Whether the gap is direct is judged in the zone of the magnetic cell, which is twice as large as the crystal's primitive cell and folds its bands.", "Excitations within a partly filled d shell can absorb light far below this gap.", "The remaining notes are on the crystal's structure and ground state.", "r²SCAN+U can choose the wrong magnetic order, or give one to a crystal that really has none."], "structure": {"cell": {"a": 5.327, "b": 5.621, "c": 7.094, "alpha": 89.89, "beta": 90.04, "gamma": 90.14}, "sites": [["Na", "1a", 0, 0, 0], ["Na", "1a", 0.0011, 0.4919, 0.7488], ["Na", "1a", 0.4955, 0.1431, 0.2485], ["Na", "1a", 0.4976, 0.6467, 0.5081], ["Fe", "1a", 0.011, 0.0049, 0.5041], ["Fe", "1a", 0.0143, 0.5042, 0.2529], ["Fe", "1a", 0.514, 0.6403, 0.9947], ["Al", "1a", 0.5124, 0.1391, 0.7523], ["O", "1a", 0.3599, 0.0336, 0.5476], ["O", "1a", 0.3608, 0.5332, 0.2158], ["O", "1a", 0.4335, 0.965, 0.9527], ["O", "1a", 0.4328, 0.4419, 0.7879], ["O", "1a", 0.8398, 0.1179, 0.7167], ["O", "1a", 0.8594, 0.6178, 0.0349], ["O", "1a", 0.9327, 0.683, 0.4671], ["O", "1a", 0.9348, 0.1816, 0.2866]], "relaxed_in": "r²SCAN+U (U = 2.5 eV on Fe)", "starting_structure": "a calculated one from the Materials Project"}, "values": {"band_gap_eV": 4.73, "gap_type": "direct", "least_direct_gap_eV": 4.73, "sizes_of_the_largest_moments_within_atomic_spheres_μB": {"Fe": 3.79, "O": 0.15}}, "ground_state": {"method": "r²SCAN+U", "program": "dft", "energy_above_hull_meV_per_atom": 14, "band_gap_eV": 3.62, "magnetic_order": "antiferromagnetic"}, "run_times": {"this_property": ["HSE06 single point with band energies (32 atoms, 12 k-points, bands at 6 k-points, spin-polarised): 62 s on 16 vCPUs (AMD EPYC)."]}}